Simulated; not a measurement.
{"formula": "ZrPdAl5", "space_group": "P4/mmm", "property": "orbital make-up of the electronic states", "method": {"name": "r²SCAN, with Löwdin's projections of the states", "program": "our DFT code", "known_error": "In our tests on 61 crystals, our DFT code and VASP agreed within 0.05 eV on a centre and 1 point on a share nine times in ten, but another choice of orbitals often changes a share by 10 to 60% of itself, and typically moves a centre by 0.1 eV, or by 0.3 for an early metal's d and 0.7 for a metal's p."}, "notes": ["Our DFT code projects the states on free atoms' orbitals, made orthogonal by Löwdin's method, and our own script averages over energy, so counts and shares are approximate.", "A shell's centre is the mean energy of the middle 80% of its filled states, over all its element's atoms, and its marks are the means around their 10% and 90% points. Its count includes its share of the bonds, so a formally empty shell has one too.", "Energies are from the Fermi level, and states are counted down to −12 eV, or −17 for Zr 4d and Al 3p. A shell may have gaps between its marks, so its centre is a mean and needn't be a level. Weight in a distant band can pull a mark far out, and the centre too.", "Densities of states are of both spins, and are converged to about 5%, except beside narrow peaks and in dips. Those at the Fermi level are averaged over about 0.1 eV, so beside a steep edge they take in its tail.", "The rest of the states lies in shells that aren't named, such as most elements' outer s, or in no orbital, as between the atoms. Most metals' empty p shells aren't projected on, so their neighbours' counts and shares take in part of that weight."], "structure": {"cell": {"a": 4.22, "c": 6.731}, "sites": [["Zr", "1a", 0, 0, 0], ["Pd", "1b", 0, 0, 0.5], ["Al", "1c", 0.5, 0.5, 0], ["Al", "4i", 0, 0.5, 0.2923]], "relaxed_in": "r²SCAN", "starting_structure": "a calculated one from the Alexandria database"}, "values": {"filled_shells": {"Zr 4d": {"electrons_per_atom": 3.5, "centre_eV": -2.8, "lower_mark_eV": -6.1, "upper_mark_eV": -0.6}, "Pd 4d": {"electrons_per_atom": 9.3, "centre_eV": -5.18, "lower_mark_eV": -6.5, "upper_mark_eV": -3.4}, "Al 3p": {"electrons_per_atom": 2.1, "centre_eV": -4.03, "lower_mark_eV": -7.9, "upper_mark_eV": -1.1}}, "states_at_the_fermi_level_per_eV_per_atom": 0.36, "mean_states_per_eV_per_atom_in_ranges_from_the_fermi_level": {"−1.5 to 0 eV": 0.27, "−0.3 to 0 eV": 0.31, "0 to 0.3 eV": 0.37, "0 to 1.5 eV": 0.48}, "shares_at_the_fermi_level_percent": {"Al 3p": 47, "Zr 4d": 28, "Pd 4d": 5, "the rest": 19}, "states_at_the_fermi_level_per_eV_per_atom_of_its_element": {"Zr 4d": 0.73, "Pd 4d": 0.14, "Al 3p": 0.24}}, "ground_state": {"method": "r²SCAN", "program": "our DFT code", "energy_above_hull_meV_per_atom": 39, "magnetic_order": "none"}, "notes_on_the_results": {"notes": ["Within 1.5 eV of the Fermi level the density of states, per eV and atom and averaged over about 0.1 eV, is highest (0.81) at +1.30 eV. It stays above half of that from +1.07 to +1.48 eV. Within 1.5 eV of the Fermi level it is lowest (0.21) at −0.90 eV."]}, "run_times": {"this_property": ["Our DFT code, r²SCAN single point with density of states (7 atoms, 486 k-points, 2,560-point k-mesh for the density of states): 24 s on 4 vCPUs (AMD EPYC)."]}}